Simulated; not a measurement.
{"formula": "Cs2SCl4", "space_group": "I4/mmm", "property": "orbital make-up of the electronic states", "method": {"name": "r²SCAN+rVV10, with Löwdin's projections of the states", "program": "our DFT code", "known_error": "In our tests on 61 crystals, our DFT code and VASP agreed within 0.05 eV on a centre and 1 point on a share nine times in ten, but another choice of orbitals often changes a share by 10 to 60% of itself, and typically moves a centre by 0.1 eV, or by 0.3 for an early metal's d and 0.7 for a metal's p."}, "notes": ["Our DFT code projects the states on free atoms' orbitals, made orthogonal by Löwdin's method, and our own script averages over energy, so counts and shares are approximate.", "A shell's centre is the mean energy of the middle 80% of its filled states, over all its element's atoms, and its marks are the means around their 10% and 90% points. Its count includes its share of the bonds, so a formally empty shell has one too.", "Energies are from the valence-band top, and states are counted down to −17 eV. A shell may have gaps between its marks, so its centre is a mean and needn't be a level. Weight in a distant band can pull a mark far out, and the centre too.", "The shares of the highest filled and the lowest empty state are means over any states that are degenerate with them. Those within 0.3 eV can differ, since a flatter band nearby can outweigh that state.", "The rest of the states lies in shells that aren't named, such as most elements' outer s, or in no orbital, as between the atoms. Most metals' empty p shells aren't projected on, so their neighbours' counts and shares take in part of that weight.", "The empty d shell of Cs isn't projected on, so the other atoms' shares take in part of that weight.", "These states are calculated without spin–orbit coupling, which would split Cs 5p.", "The remaining notes are on the crystal's structure and ground state.", "The gap of a halide in r²SCAN+rVV10 is typically 25 to 35% too narrow, by our tests."], "values": {"filled_shells": {"Cs 5p": {"electrons_per_atom": 6.0, "centre_eV": -6.91, "lower_mark_eV": -7.1, "upper_mark_eV": -6.5}, "S 3p": {"electrons_per_atom": 3.8, "centre_eV": null, "lower_mark_eV": null, "upper_mark_eV": 0.0}, "Cl 3p": {"electrons_per_atom": 5.5, "centre_eV": -2.16, "lower_mark_eV": -4.5, "upper_mark_eV": -1.1}}, "shares_within_0.3_eV_of_the_valence_band_top_percent": {"S 3p": 62, "Cl 3p": 37, "the rest": 2}, "shares_within_0.3_eV_of_the_conduction_band_bottom_percent": {"S 3p": 50, "Cl 3p": 38, "the rest": 12}, "shares_of_the_highest_filled_state_percent": {"S 3p": 61, "Cl 3p": 38, "the rest": 1}, "shares_of_the_lowest_empty_state_percent": {"S 3p": 49, "Cl 3p": 36, "the rest": 15}}, "structure": {"cell": {"a": 7.286, "c": 9.424}, "sites": [["Cs", "4d", 0, 0.5, 0.25], ["S", "2a", 0, 0, 0], ["Cl", "8h", 0.23, 0.23, 0]], "relaxed_in": "r²SCAN+rVV10", "starting_structure": "a calculated one from the Alexandria database"}, "ground_state": {"method": "r²SCAN+rVV10", "program": "our DFT code", "energy_above_hull_meV_per_atom": 79, "magnetic_order": "none"}, "notes_on_the_results": {"notes": ["Part of S 3p lies far down, among the s bands, which pull its lower mark down to −8.0 eV, and can pull its centre too, which comes out at −3.02 eV, so neither is given as a value.", "The highest energy at which Cs 5p holds most of the states is −6.70 eV, and the next band begins 1.70 eV above that."]}, "run_times": {"this_property": ["Our DFT code, r²SCAN+rVV10 single point with density of states (7 atoms, 5×5×5 k-mesh, 11×11×11 k-mesh for the density of states): 11 s on 16 vCPUs (Intel Xeon)."]}}